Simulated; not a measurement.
{"formula": "Ga2I3", "space_group": "P2_1/c", "property": "Bader charges", "method": {"name": "r²SCAN+rVV10, with Bader's analysis of the density", "program": "our DFT code", "known_error": "In our tests on over 100 crystals, our DFT code's and VASP's mean charges of an element differed by 0.01 e in the median, and by about 0.3 e at most, in perchlorates, where our DFT code's match a calculation with all the electrons."}, "notes": ["Sites are numbered by element in the order of the structure's list, and are given only where an element's atoms differ by 0.05 e or more.", "A Bader charge is not an oxidation state: in a salt it's usually smaller, and in an alloy it also counts how the atoms share the space.", "Our own script averages the atoms' charges, and gives any maximum of the density on a bond between two like atoms of a non-metal or metalloid to those atoms.", "The values leave out spin–orbit coupling.", "The remaining notes are on the crystal's structure and ground state.", "The gap of a halide in r²SCAN+rVV10 is typically 25 to 35% too narrow, by our tests."], "structure": {"cell": {"a": 7.605, "b": 8.494, "c": 13.578, "beta": 123.12}, "sites": [["Ga", "4e", 0.1254, 0.0987, 0.0593], ["Ga", "4e", 0.2511, 0.6277, 0.2939], ["I", "4e", 0.0604, 0.6629, 0.9146], ["I", "4e", 0.3134, 0.2026, 0.9576], ["I", "4e", 0.4145, 0.5132, 0.7639]], "relaxed_in": "r²SCAN+rVV10", "starting_structure": "a calculated one from the Materials Project"}, "values": {"mean_charges_e": {"Ga": 0.67, "I": -0.44}, "charges_of_unlike_sites_e": {"Ga1": 0.74, "Ga2": 0.59}, "mean_basin_volumes_Å3": {"Ga": 21.8, "I": 46.7}}, "ground_state": {"method": "r²SCAN+rVV10", "program": "our DFT code", "energy_above_hull_meV_per_atom": 9, "magnetic_order": "none"}, "run_times": {"this_property": ["Our DFT code, r²SCAN+rVV10 single point with Bader charges (20 atoms, 60 k-points): 30 s on 16 vCPUs (AMD EPYC)."]}}